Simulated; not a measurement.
{"formula": "BiMn2O5", "space_group": "Pbam", "property": "the electronic and static permittivities, Born charges and optical vibrations at Γ", "method": {"name": "the dielectric response, starting from the crystal as relaxed in HSE06+D3", "program": "our DFT code", "run_in": "HSE06+D3", "as_run": ["Our DFT code calculated the response to a field and the vibrations at Γ by perturbation theory in HSE06+D3, for the relaxed crystal, in its magnetic order and averaged over that order's domains. The force constants come from a coarser k-mesh than usual, on which soft polar vibrations come out too soft."], "by_quantity": ["birefringence: HSE06+D3, of the electrons alone, at long wavelengths; in size", "refractive index: HSE06+D3, of the electrons alone, at long wavelengths"], "in_general": "Perturbation theory gives the electronic permittivity and, except in most magnets, the Born charges. Where it can't take the ground state's functional, another stands in. Harmonic vibrations give the ions' part. Against measurements, r²SCAN's electronic permittivity was typically 5% off (HSE06's 2%), at worst 31% high or 66% low, and the top frequency 3%. Across 120 crystals, r²SCAN's static permittivity was typically 4% off below 20, and 21% above. Our DFT code gives the electrons' response and force constants. A repeat uses VASP. Our own scripts take slopes where runs give only forces or Berry phases, impose symmetry and sum rules, find the modes, and apply Gonze and Lee's formulas."}, "notes": ["Our DFT code calculated the response to a field and the vibrations at Γ by perturbation theory in HSE06+D3, for the relaxed crystal, in its magnetic order and averaged over that order's domains. The force constants come from a coarser k-mesh than usual, on which soft polar vibrations come out too soft."], "structure": {"cell": {"a": 7.493, "b": 8.486, "c": 5.699}, "sites": [["Bi", "4g", 0.1578, 0.3343, 0], ["Mn", "4e", 0, 0, 0.2597], ["Mn", "4h", 0.0921, 0.6497, 0.5], ["O", "4f", 0, 0.5, 0.2849], ["O", "4g", 0.1539, 0.0549, 0], ["O", "4h", 0.1433, 0.0732, 0.5], ["O", "8i", 0.1122, 0.8009, 0.2538]], "relaxed_in": "HSE06+D3", "starting_structure": "a measured one from the Crystallography Open Database"}, "values": {"electronic_permittivity": 6.19, "static_permittivity": 25.2, "refractive_index": 2.488, "birefringence": 0.26, "lowest_optical_vibration_at_Γ_in_cm⁻¹": 71, "highest_vibration_at_Γ_without_the_longitudinal_shift_in_cm⁻¹": 723, "highest_vibration_at_Γ_with_the_longitudinal_shift_in_cm⁻¹": 736}, "notes_on_the_results": {"notes": ["Electronic permittivity ε∞, with the ions held: 5.40 along a, 6.50 along b and 6.68 along c, with a mean of 6.19. Well below the gap and above the vibrations, the mean gives a refractive index of 2.488, and the birefringence is 0.260.", "Born charges in e, as means over directions, with their range over an element's sites: Bi +5.07, Mn +3.56 to +4.32, O −2.75 to −2.30.", "Static permittivity, with the ions free and the cell held: 25.3 along a, 30.2 along b and 19.9 along c, with a mean of 25.2. Of the 19.0 that the ions add to the mean, 3.31 comes from the vibration at 100 cm⁻¹ (kinetic energy 50% Bi, 30% Mn and 20% O), 2.77 from that at 82 cm⁻¹ (74% Bi and 17% Mn) and 2.04 from that at 413 cm⁻¹ (72% O and 28% Mn). The lowest vibration that adds 0.1 or more is at 71 cm⁻¹ (63% Bi, 19% O and 18% Mn), and adds 1.58. The polar vibrations' mean frequency, weighted by what each adds and taken over inverse squares, is 122 cm⁻¹.", "Optical vibrations at Γ, without the longitudinal shift, run from 71 to 723 cm⁻¹, and number 93. The lowest one's kinetic energy is 63% Bi, 19% O and 18% Mn, and the highest one's 95% O. With the field that a long polar wave brings, the highest frequency in any direction is 736 cm⁻¹, and that vibration's kinetic energy is 75% O and 24% Mn."]}, "run_times": {"this_calculation": ["Our DFT code, HSE06+D3 DFPT Γ-point phonons with their ground state (64 atoms, 8 k-points, spin-polarised): 16 h on 32 vCPUs (AMD EPYC).", "Our DFT code, HSE06 single point (64 atoms, 8 k-points, spin-polarised): 5.5 min on 16 vCPUs (Intel Xeon).", "Our DFT code, HSE06 DFPT permittivity and Born charges with their ground state (64 atoms, 8 k-points, spin-polarised): 81 min on 32 vCPUs (AMD EPYC).", "Together these used 550 vCPU-hours."]}}